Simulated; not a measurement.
{"formula": "YAg3P2S8", "space_group": "C2/c", "property": "surface energy and band edges", "of": {"face": "(0 0 1)", "termination": "S, with 2 S at 0.81 Å, P at 1.17 Å and S at 2.12 Å beneath it as cut"}, "method": {"name": "r²SCAN on a slab, with HSE06 for the band edges that are marked so", "program": "dft", "known_error": "In our tests on ten faces, ionisation energies were on average 0.4 eV off in HSE06 and 0.8 in r²SCAN, and up to 1.1 and 1.7 too low (MgO), and seven faces' affinities 0.3 and 0.4 eV off on average, and up to 0.9 and 1.2; the surface energy is untested."}, "notes": ["The band edges are the crystal's own, and leave out the face's states in the gap.", "The cut isn't flat, but goes round some atoms.", "The cut breaks 7.6 Ag–S (2.54 to 2.68 Å) and 5.1 Y–S (2.84 to 2.86 Å) bonds per nm², for the two new faces together.", "The slab is bare and stoichiometric. A learned potential (PET-OMat) chose its cut and starting positions, from which r²SCAN relaxed it, with its middle held. A reconstruction may have been missed.", "The remaining notes are on the crystal's structure and ground state.", "r²SCAN puts Cu's and Ag's filled d levels too high, so such a compound's gap is typically 0.6 to 1.1 eV too narrow, and can close."], "caution": "Some of these results are doubtful; see the notes after them.", "structure": {"cell": {"a": 17.012, "b": 9.281, "c": 9.454, "beta": 123.32}, "sites": [["Ag", "4e", 0, 0.0681, 0.25], ["Ag", "8f", 0.151, 0.1138, 0.7749], ["Y", "4e", 0, 0.4672, 0.25], ["P", "8f", 0.098, 0.2575, 0.0679], ["S", "8f", 0.0419, 0.3224, 0.5803], ["S", "8f", 0.1251, 0.0527, 0.0235], ["S", "8f", 0.1346, 0.2636, 0.3123], ["S", "8f", 0.1684, 0.4057, 0.0195]], "relaxed_in": "r²SCAN", "starting_structure": "a calculated one from the Materials Project", "slab": {"atoms": 84, "thickness_A": 23.7, "surface_cell": {"a": 9.28, "b": 9.69, "gamma": 61.4}}}, "values": {"surface_energy_J_per_m2": 0.35, "ionisation_energy_eV": 6.69, "electron_affinity_eV": 4.41, "ionisation_energy_hse06_eV": 7.19, "electron_affinity_hse06_eV": 4.18, "gap_at_face_eV": 2.01, "filled_surface_states_above_valence_top_eV": 0.27, "tensile_surface_stress_averaged_over_directions_N_per_m": 0.1, "outer_atoms_move_out_from_slab_middle_A": {"S": -0.48}}, "ground_state": {"method": "r²SCAN", "program": "dft", "energy_above_hull_meV_per_atom": 0, "magnetic_order": "none"}, "notes_on_the_results": {"notes": ["Relaxing moves S atoms by up to 1.5 Å, so the values are of a face that has rearranged, and may no longer end as it was cut.", "Another cut of this face gives 0.44 J/m²."]}, "run_times": {"this_property": ["The learned potential PET-OMat, first guess at the structure, which DFT may not use (28 atoms): 9 s on 4 vCPUs (AMD EPYC).", "The learned potential PET-OMat, screening and relaxations of candidate slabs, 4 runs: from 2.8 min (at most 128 atoms, 1 face) to 13 min (at most 128 atoms, 16 faces) on 16 vCPUs (AMD EPYC), summing to 24 min.", "r²SCAN relaxation in a fixed cell, 8 runs (4 k-points, cell with vacuum): from 22 s (56 atoms, 7 steps) to 68 s (84 atoms, 9 steps) on 16 vCPUs (AMD EPYC), summing to 5.8 min.", "r²SCAN single point, 15 runs: from 10 s (28 atoms, 36 k-points) to 49 s (84 atoms, 9 k-points, cell with vacuum) on 16 vCPUs, summing to 6.1 min.", "r²SCAN single point with band energies, 4 runs (84 atoms, 9 k-points, cell with vacuum): from 76 s to 98 s (both of those: bands at 14 k-points) on 16 vCPUs (AMD EPYC), summing to 5.8 min.", "r²SCAN single point with band energies (28 atoms, 16 k-points, bands at 1 k-point): 20 s on 4 vCPUs (AMD EPYC).", "HSE06 single point with band energies (28 atoms, 16 k-points, bands at 3 k-points): 27 s on 32 vCPUs (AMD EPYC).", "HSE06 single point, 4 runs (56 atoms, 4 k-points, cell with vacuum): 99 s to 2.1 min each on 16 vCPUs (AMD EPYC), summing to 7.6 min.", "Together these used 13 vCPU-hours.", "These runs were for 4 cuts of its faces together."]}}